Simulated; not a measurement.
{"series": "Permittivity and gap: Ruddlesden–Popper Caₙ₊₁HfₙO₃ₙ₊₁, as a (001) film at 0% biaxial strain", "what_changes": "n", "about": "These values are gathered from the members' own records, and the series may have further members that aren't given here. A pair of members is compared in the methods that have both. The methods disagree on it if two put it in opposite orders, each by more than any stated margin, and it's otherwise too close to tell if one is within that margin. Signs are counted likewise. A percentage is null where the mean size is within the margin. Agreement between methods doesn't show that they're right.", "quantities": [{"quantity": "1000 over the static permittivity normal to the film", "methods_and_checks": ["DFT in VASP at 0 K, in small ordered cells, from structures that the learned potential PET-MAD proposed. Each functional has its own relaxations. A ferroelectric cell's permittivity is that of one frozen domain. So a dopant or strain that makes it more polar can lower it here, and yet raise it at room temperature, by bringing the Curie point nearer. No such permittivity has a check against measurements. Of the checks against measurements that bear on such cells, r²SCAN+rVV10 passed 2 and missed 1, as the members' records say."], "members": [{"member": "1", "r²SCAN+rVV10": 73.9, "PBEsol": 69.5, "LDA": 70.9}, {"member": "2", "note": "By formal charges, its ions' shifts give a polarisation in µC/cm² of 12.6 in r²SCAN+rVV10, 13.2 in PBEsol and 13.8 in the LDA.", "r²SCAN+rVV10": 53.6, "PBEsol": 48.0, "LDA": 48.7}, {"member": "3", "note": "Its own record lists a doubt.", "r²SCAN+rVV10": 46.8, "PBEsol": 41.8, "LDA": 42.5}, {"member": "∞, the perovskite", "note": "Its own record lists a doubt.", "r²SCAN+rVV10": 42.6, "PBEsol": 39.1, "LDA": 41.8}], "agreement": {"margin": 0.6, "all methods": {"on_each_member's_sign": {"agree": 4, "disagree": 0}, "on_each_pair's_order": {"agree": 6, "disagree": 0}}, "PBEsol against r²SCAN+rVV10": {"on_each_member's_sign": {"agree": 4, "disagree": 0}, "on_each_pair's_order": {"agree": 6, "disagree": 0}, "mean_difference": -4.63, "mean_absolute_difference_as_percent_of_the_mean_size": 8.5, "mean_absolute_difference_in_changes_between_members_as_percent_of_their_mean_size": 6.9}, "LDA against r²SCAN+rVV10": {"on_each_member's_sign": {"agree": 4, "disagree": 0}, "on_each_pair's_order": {"agree": 6, "disagree": 0}, "mean_difference": -3.25, "mean_absolute_difference_as_percent_of_the_mean_size": 6.0, "mean_absolute_difference_in_changes_between_members_as_percent_of_their_mean_size": 13.5}}}, {"quantity": "1000 over the mean static permittivity", "methods_and_checks": ["DFT in VASP at 0 K, in small ordered cells, from structures that the learned potential PET-MAD proposed. Each functional has its own relaxations. A ferroelectric cell's permittivity is that of one frozen domain. So a dopant or strain that makes it more polar can lower it here, and yet raise it at room temperature, by bringing the Curie point nearer. No such permittivity has a check against measurements. Of the checks against measurements that bear on such cells, r²SCAN+rVV10 passed 2 and missed 1, as the members' records say."], "members": [{"member": "1", "r²SCAN+rVV10": 56.4, "PBEsol": 52.2, "LDA": 54.6}, {"member": "2", "note": "By formal charges, its ions' shifts give a polarisation in µC/cm² of 12.6 in r²SCAN+rVV10, 13.2 in PBEsol and 13.8 in the LDA.", "r²SCAN+rVV10": 47.9, "PBEsol": 43.4, "LDA": 45.5}, {"member": "3", "note": "Its own record lists a doubt.", "r²SCAN+rVV10": 44.9, "PBEsol": 40.7, "LDA": 42.8}, {"member": "∞, the perovskite", "note": "Its own record lists a doubt.", "r²SCAN+rVV10": 36.6, "PBEsol": 32.4, "LDA": 34.5}], "agreement": {"margin": 0.6, "all methods": {"on_each_member's_sign": {"agree": 4, "disagree": 0}, "on_each_pair's_order": {"agree": 6, "disagree": 0}}, "PBEsol against r²SCAN+rVV10": {"on_each_member's_sign": {"agree": 4, "disagree": 0}, "on_each_pair's_order": {"agree": 6, "disagree": 0}, "mean_difference": -4.27, "mean_absolute_difference_as_percent_of_the_mean_size": 9.2, "mean_absolute_difference_in_changes_between_members_as_percent_of_their_mean_size": 1.4}, "LDA against r²SCAN+rVV10": {"on_each_member's_sign": {"agree": 4, "disagree": 0}, "on_each_pair's_order": {"agree": 6, "disagree": 0}, "mean_difference": -2.1, "mean_absolute_difference_as_percent_of_the_mean_size": 4.5, "mean_absolute_difference_in_changes_between_members_as_percent_of_their_mean_size": 2.9}}}, {"quantity": "the permittivity between fields of ±1 MV/cm normal to the film", "methods_and_checks": ["DFT in VASP at 0 K, in small ordered cells, from structures that the learned potential PET-MAD proposed. Each functional has its own relaxations. For such cells it has no check against measurements."], "members": [{"member": "1", "r²SCAN+rVV10": 13.5, "PBEsol": 14.4, "LDA": 14.1}, {"member": "2", "r²SCAN+rVV10": 18.7, "PBEsol": 20.9, "LDA": 20.7}, {"member": "3", "note": "Its own record lists a doubt.", "r²SCAN+rVV10": 21.5, "PBEsol": 23.9, "LDA": 23.6}, {"member": "∞, the perovskite", "note": "Its own record lists a doubt.", "r²SCAN+rVV10": 23.4, "PBEsol": 25.6, "LDA": 23.9}], "agreement": {"margin": 0.7, "all methods": {"on_each_member's_sign": {"agree": 4, "disagree": 0}, "on_each_pair's_order": {"agree": 5, "disagree": 0, "too_close_to_tell": 1}}, "PBEsol against r²SCAN+rVV10": {"on_each_member's_sign": {"agree": 4, "disagree": 0}, "on_each_pair's_order": {"agree": 6, "disagree": 0}, "mean_difference": 1.93, "mean_absolute_difference_as_percent_of_the_mean_size": 10.0, "mean_absolute_difference_in_changes_between_members_as_percent_of_their_mean_size": 13.8}, "LDA against r²SCAN+rVV10": {"on_each_member's_sign": {"agree": 4, "disagree": 0}, "on_each_pair's_order": {"agree": 5, "disagree": 0, "too_close_to_tell": 1}, "mean_difference": 1.3, "mean_absolute_difference_as_percent_of_the_mean_size": 6.7, "mean_absolute_difference_in_changes_between_members_as_percent_of_their_mean_size": 19.1}}}, {"quantity": "the gap, in eV", "methods_and_checks": ["DFT in VASP at 0 K, in small ordered cells, from structures that the learned potential PET-MAD proposed. Each functional has its own relaxations, but for the hybrids and any G₀W₀, which are on the r²SCAN+rVV10 structures. Of the checks against measurements that bear on such cells, HSE06 passed 1 and missed none, as the members' records say."], "members": [{"member": "1", "r²SCAN+rVV10": 4.93, "PBEsol": 4.35, "LDA": 4.31, "HSE06": 6.09, "dielectric-dependent hybrid": 6.83}, {"member": "2", "r²SCAN+rVV10": 5.02, "PBEsol": 4.42, "LDA": 4.39, "HSE06": 6.16, "dielectric-dependent hybrid": 6.81}, {"member": "3", "note": "Its own record lists a doubt.", "r²SCAN+rVV10": 5.08, "PBEsol": 4.47, "LDA": 4.45, "HSE06": 6.2, "dielectric-dependent hybrid": 6.8}, {"member": "∞, the perovskite", "note": "Its own record lists a doubt.", "r²SCAN+rVV10": 5.05, "PBEsol": 4.45, "LDA": 4.43, "HSE06": 6.17, "dielectric-dependent hybrid": 6.69}], "agreement": {"margin": 0.02, "all methods": {"on_each_member's_sign": {"agree": 4, "disagree": 0}, "on_each_pair's_order": {"agree": 0, "disagree": 3, "too_close_to_tell": 3}}, "PBEsol against r²SCAN+rVV10": {"on_each_member's_sign": {"agree": 4, "disagree": 0}, "on_each_pair's_order": {"agree": 5, "disagree": 0, "too_close_to_tell": 1}, "mean_difference": -0.597, "mean_absolute_difference_as_percent_of_the_mean_size": 11.9, "mean_absolute_difference_in_changes_between_members_as_percent_of_their_mean_size": 18.8}, "LDA against r²SCAN+rVV10": {"on_each_member's_sign": {"agree": 4, "disagree": 0}, "on_each_pair's_order": {"agree": 5, "disagree": 0, "too_close_to_tell": 1}, "mean_difference": -0.625, "mean_absolute_difference_as_percent_of_the_mean_size": 12.5, "mean_absolute_difference_in_changes_between_members_as_percent_of_their_mean_size": 8.3}, "HSE06 against r²SCAN+rVV10": {"on_each_member's_sign": {"agree": 4, "disagree": 0}, "on_each_pair's_order": {"agree": 5, "disagree": 0, "too_close_to_tell": 1}, "mean_difference": 1.14, "mean_absolute_difference_as_percent_of_the_mean_size": 22.6, "mean_absolute_difference_in_changes_between_members_as_percent_of_their_mean_size": 29.2}, "dielectric-dependent hybrid against r²SCAN+rVV10": {"on_each_member's_sign": {"agree": 4, "disagree": 0}, "on_each_pair's_order": {"agree": 1, "disagree": 3, "too_close_to_tell": 2}, "mean_difference": 1.76, "mean_absolute_difference_as_percent_of_the_mean_size": 35.1, "mean_absolute_difference_in_changes_between_members_as_percent_of_their_mean_size": 177.1}}}]}